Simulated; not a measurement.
{"formula": "YCrW2O8", "space_group": "P2/c", "property": "orbital make-up of the electronic states", "method": {"name": "r²SCAN+U (U = 1 eV on Cr and 3 eV on W), with Löwdin's projections of the states", "program": "our DFT code", "known_error": "In our tests on eleven compounds of Cr to Ni, VASP's U, which acts on other orbitals than our DFT code's, gave the d states 1 to 9 points more of the valence edge, in one made the lowest empty state another band's, and moved the d states' centre up by up to 0.4 eV and the anion's p down by up to 0.6 in the five where those were compared, while another choice of orbitals often changes a share by 10 to 60% of itself."}, "notes": ["Our DFT code projects the states on free atoms' orbitals, made orthogonal by Löwdin's method, and our own script averages over energy, so counts and shares are approximate.", "A shell's centre is the mean energy of the middle 80% of its filled states, over all its element's atoms, and its marks are the means around their 10% and 90% points. Its count includes its share of the bonds, so a formally empty shell has one too.", "What a shell has below the lowest energy that is counted, as in the 2s bands of N, O and F, is left out, so its count can be short.", "Energies are from the valence-band top, and states are counted down to −12 eV. A shell may have gaps between its marks, so its centre is a mean and needn't be a level. Weight in a distant band can pull a mark far out, and the centre too.", "The U lowers the filled states of the shell that it acts on and raises the empty ones, so these figures depend on its size.", "The shares of the highest filled and the lowest empty state are means over any states that are degenerate with them. Those within 0.3 eV can differ, since a flatter band nearby can outweigh that state.", "The rest of the states lies in shells that aren't named, such as most elements' outer s, or in no orbital, as between the atoms. Most metals' empty p shells aren't projected on, so their neighbours' counts and shares take in part of that weight.", "The d shell of Y is wide enough to take in part of the neighbours' states, so its weight in the filled states can be too high.", "These states are calculated without spin–orbit coupling, which would split W 5d.", "The remaining notes are on the crystal's structure and ground state.", "The gap in r²SCAN+U may be too narrow, but a U on Mo or W can also open a gap in a crystal that is really a metal.", "The magnetic orders were compared without spin–orbit coupling, which is strong on W, and can change which is lowest.", "r²SCAN+U can choose the wrong magnetic order, or give one to a crystal that really has none."], "caution": "The crystal's structure or ground state is in some doubt; see the notes after the results.", "structure": {"cell": {"a": 5.201, "b": 5.598, "c": 10.793, "beta": 116.23}, "sites": [["Y", "2e", 0, 0.1704, 0.25], ["Cr", "2f", 0.5, 0.8261, 0.25], ["W", "4g", 0.2441, 0.3333, 0.9965], ["O", "4g", 0.1765, 0.3992, 0.616], ["O", "4g", 0.2555, 0.1082, 0.1252], ["O", "4g", 0.2773, 0.1474, 0.8565], ["O", "4g", 0.3288, 0.3802, 0.4083]], "relaxed_in": "r²SCAN+U (U = 1 eV on Cr and 3 eV on W)", "starting_structure": "a calculated one from the Materials Project"}, "values": {"filled_shells": {"Y 4d": {"electrons_per_atom": 1.1, "centre_eV": -5.35, "lower_mark_eV": -7.3, "upper_mark_eV": -3.0}, "Cr 3d": {"electrons_per_atom": 4.0, "centre_eV": -3.52, "lower_mark_eV": -6.5, "upper_mark_eV": -1.7}, "W 5d": {"electrons_per_atom": 3.2, "centre_eV": -5.46, "lower_mark_eV": -7.5, "upper_mark_eV": -0.7}, "O 2p": {"electrons_per_atom": 4.9, "centre_eV": -4.8, "lower_mark_eV": -7.1, "upper_mark_eV": -2.8}}, "shares_within_0.3_eV_of_the_valence_band_top_percent": {"W 5d": 49, "O 2p": 40, "Cr 3d": 5, "Y 4d": 1, "the rest": 4}, "shares_within_0.3_eV_of_the_conduction_band_bottom_percent": {"Cr 3d": 47, "W 5d": 29, "O 2p": 16, "Y 4d": 1, "the rest": 7}, "shares_of_the_highest_filled_state_percent": {"W 5d": 51, "O 2p": 43, "Cr 3d": 2, "the rest": 4}, "shares_of_the_lowest_empty_state_percent": {"Cr 3d": 47, "W 5d": 33, "O 2p": 11, "Y 4d": 2, "the rest": 7}, "other_spins_edge_below_the_valence_band_top_eV": 2.31, "other_spins_edge_above_the_conduction_band_bottom_eV": 1.01, "top_and_bottom_have_opposite_spins": false}, "ground_state": {"method": "r²SCAN+U", "program": "our DFT code", "energy_above_hull_meV_per_atom": 82, "magnetic_order": "ferromagnetic"}, "notes_on_the_results": {"notes": ["The remaining notes are on the crystal's structure and ground state.", "The electrons with a U may settle in several states, and this is the lowest that a search found in this cell.", "A U works against bonds between atoms of Mo or W, and favours moments in their place. In this crystal, atoms of Mo or W have moments, and their polyhedra share edges or faces. Not all such neighbours really bond. But if these do, their moments, their couplings and the gap may be false, and a form with shorter bonds may be more stable. An oxide may also seem much more stable than it is: of 36 with such moments, the U lowered the energy above the hull in 28, and by over 100 meV per atom in 11."]}, "run_times": {"this_property": ["Our DFT code, r²SCAN+U single point with density of states (24 atoms, 108 k-points, 660-point k-mesh for the density of states, spin-polarised): 2.0 min on 16 vCPUs (AMD EPYC)."]}}